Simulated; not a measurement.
{"formula": "Sc4Ni3Rh", "space_group": "Pmmm", "property": "plasma frequency and Fermi velocity", "method": {"name": "r²SCAN", "program": "The DFT code and BoltzTraP2 26.3.1", "known_error": "In our tests on 28 metals, its plasma frequencies missed the measured ones by 13% in the median and were mostly too high, most of all in the magnets Fe and FeSn, at 1.7 and 2.6 times the measured."}, "notes": ["BoltzTraP2 interpolated the bands from 276 irreducible k-points. The sums over the Fermi surface are at 300 K, without spin–orbit coupling. The plasma frequency is Drude's, unscreened. All electrons are taken to have one mean free path λ, which isn't calculated. Correlations that make electrons heavier are left out."], "structure": {"cell": {"a": 3.138, "b": 4.495, "c": 8.998}, "sites": [["Sc", "1a", 0, 0, 0], ["Sc", "1c", 0, 0, 0.5], ["Sc", "2r", 0, 0.5, 0.2457], ["Ni", "1f", 0.5, 0.5, 0], ["Ni", "2s", 0.5, 0, 0.2511], ["Rh", "1h", 0.5, 0.5, 0.5]], "relaxed_in": "r²SCAN", "starting_structure": "a calculated one from the Alexandria database"}, "values": {"plasma_frequency_eV": 5.7, "rms_fermi_velocity_1e5_m_per_s": 5.77, "resistivity_times_mean_free_path_1e-16_ohm_m2": 9.02, "lowest_plasma_frequency_eV": 5.04, "highest_plasma_frequency_eV": 6.1, "resistivity_times_mean_free_path_along_best_axis_1e-16_ohm_m2": 8.08, "resistivity_times_mean_free_path_along_worst_axis_1e-16_ohm_m2": 10.7}, "ground_state": {"method": "r²SCAN", "program": "dft", "energy_above_hull_meV_per_atom": 8, "magnetic_order": "none"}, "notes_on_the_results": {"notes": ["The plasma frequency is 6.10 eV along b, 5.90 along c and 5.04 along a, with a root mean square of 5.70. On their own k-mesh, these sums have 0.59 states per eV and atom at the Fermi level.", "The resistivity times λ is 8.08 × 10⁻¹⁶ Ω m² along b, 8.65 along c and 10.7 along a, with a harmonic mean of 9.02."]}, "run_times": {"this_property": ["r²SCAN single point with band energies (8 atoms, 324 k-points, bands at 115 k-points): 19 s on 4 vCPUs (AMD EPYC).", "r²SCAN single point with band energies, 2 runs (8 atoms, 324 k-points): 7 s (bands at 276 k-points) and 12 s (bands at 320 k-points) on 16 vCPUs (AMD EPYC).", "BoltzTraP2, band interpolation and Boltzmann transport, 2 runs (8 atoms, 8 bands): 7 s (115 irreducible k-points) and 7 s (276 irreducible k-points) on 4 vCPUs (AMD EPYC).", "Together these used 7.3 vCPU-minutes."]}}